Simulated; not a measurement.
{"formula": "GaAlAs2", "space_group": "R3m", "property": "surface energy and band edges", "of": {"face": "(0 1 -1 5)", "terminations": ["Al, with As at 0.33 Å beneath it as cut", "As, with Ga at 0.32 Å beneath it as cut"]}, "method": {"name": "r²SCAN on a slab", "program": "dft"}, "notes": ["The cut breaks 5.7 Ga–As (2.46 Å) and 2.9 Al–As (2.45 Å) bonds per nm², for the two new faces together.", "The slab's two sides differ, so its energy and stress are their means, and any pair of numbers is in the order of the terminations.", "The slab is bare and stoichiometric. A learned potential (PET-OMat) chose its cut.", "The remaining notes are on the crystal's structure and ground state.", "The gap in r²SCAN is typically 20 to 30% too narrow, by our tests."], "caution": "Some of these results are doubtful; see the notes after them.", "structure": {"cell": {"a": 4.012, "c": 19.652}, "sites": [["Ga", "3a", 0, 0, 0], ["Al", "3a", 0, 0, 0.4995], ["As", "3a", 0, 0, 0.125], ["As", "3a", 0, 0, 0.6247]], "relaxed_in": "r²SCAN", "starting_structure": "a calculated one from the Materials Project", "slab": {"atoms": 32, "thickness_A": 20.8, "surface_cell": {"a": 4.01, "b": 8.97, "gamma": 77.1}}}, "values": {"mean_surface_energy_J_per_m2": null, "ionisation_energy_eV": null, "electron_affinity_eV": null}, "ground_state": {"method": "r²SCAN", "program": "dft", "energy_above_hull_meV_per_atom": 3, "magnetic_order": "none"}, "notes_on_the_results": {"notes": ["As cut, the slab has an electric field inside, from a polar cut or from charge that passes between its sides, and it wasn't relaxed. Another termination of this face needn't have one. Such a field tilts a slab's levels, and makes its energy depend on its thickness. So its figures are unreliable, and none is given as a value."], "on_the_method": {"known_error": "None applies, since it gives no value."}}, "run_times": {"this_property": ["The learned potential PET-OMat, first guess at the structure, which DFT may not use (4 atoms): 10 s on 4 vCPUs (AMD EPYC).", "The learned potential PET-OMat, screening and relaxations of candidate slabs, 5 runs (at most 128 atoms): from 26 s (1 face) to 2.5 min (12 faces) on 16 vCPUs (AMD EPYC), summing to 5.5 min.", "r²SCAN relaxation in a fixed cell, 4 runs (cell with vacuum): from 25 s (28 atoms, 8 k-points, 4 steps) to 37 s (40 atoms, 9 k-points, 5 steps) on 16 vCPUs (AMD EPYC), summing to 1.9 min.", "r²SCAN single point, 15 runs: from 7 s (4 atoms, 108 k-points) to 1.7 min (4 atoms, 2,450 k-points) on 4 vCPUs (AMD EPYC), summing to 6.7 min.", "r²SCAN single point, 12 runs: from 22 s (40 atoms, 9 k-points, cell with vacuum) to 2.7 min (56 atoms, 56 k-points, cell with vacuum) on 16 vCPUs (AMD EPYC), summing to 10 min.", "r²SCAN single point with band energies, 2 runs (40 atoms, cell with vacuum): 40 s (9 k-points, bands at 20 k-points) and 71 s (10 k-points, bands at 21 k-points) on 16 vCPUs (AMD EPYC).", "r²SCAN single point with band energies, 2 runs (4 atoms, bands at 1 k-point): 4 s (108 k-points) and 5 s (196 k-points) on 4 vCPUs (AMD EPYC).", "HSE06 single point with band energies (4 atoms, 196 k-points, bands at 1 k-point): 49 s on 16 vCPUs (Intel Xeon).", "HSE06 single point, 2 runs (28 atoms, cell with vacuum): 4.0 min (4 k-points) and 6.0 min (6 k-points) on 16 vCPUs (AMD EPYC).", "Together these used 8.5 vCPU-hours.", "These runs were for 7 cuts of its faces together."]}}